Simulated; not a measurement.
{"formula": "SrCaPt8B2", "space_group": "P6/mmm", "property": "optical response and colour of a metal", "method": {"name": "r²SCAN", "program": "dft", "known_error": "In our tests on 21 metals, its reflectance near 633 nm missed the measured one by 4 percentage points in the median, but by 19 to 28 in copper, TiN and AuAl₂, and in an earlier test by 38 in VN."}, "notes": ["The spectrum is that of independent particles, without local fields or spin–orbit coupling. The free electrons' damping isn't calculated, but taken as 0.1 eV. The transitions between bands are smeared by 0.1 eV, and their lifetimes, which would smooth peaks and dips, are left out.", "A reflectance is a flat surface's at normal incidence, and the colour is that of its mirror reflection in daylight. They and ε are means over polarisations. The film is free-standing and has that mean ε, and the sunlight is AM1.5G. The sphere is far smaller than the wavelength, and a value for a range is a mean over photon energy.", "The lowest plasmon is taken as the first energy at which ε₁ rises through zero with an ε₂ under 2, or under 5 if that zero is sharp. The strongest peak of energy loss can lie far higher. Over 8 eV ε₁ often grazes zero, so the plasmon can be many eV wide, and another zero could have counted. Its energy hasn't been tested against measurement."], "structure": {"cell": {"a": 5.5, "c": 7.531}, "sites": [["Sr", "1a", 0, 0, 0], ["Ca", "1b", 0, 0, 0.5], ["Pt", "2c", "1/3", "2/3", 0], ["Pt", "6i", 0.5, 0, 0.303], ["B", "2d", "1/3", "2/3", 0.5]], "relaxed_in": "r²SCAN", "starting_structure": "a calculated one, made by putting other elements into a structure from the Materials Project or the Crystallography Open Database and relaxing it with the learned potential PET-OMat"}, "values": {"unscreened_plasma_energy_of_free_electrons_eV": 4.26, "least_unscreened_plasma_energy_over_polarisations_eV": 3.65, "polarisation_of_plasmon_and_onset": "along c", "lowest_plasmon_eV": 13.16, "interband_onset_eV": null, "reflectance_percent": {"450 nm": 50, "550 nm": 57, "633 nm": 58, "650 nm": 57}, "permittivity_at_633_nm": {"ε1": -3.3, "ε2": 21}, "interband_ε2": {"0.5 eV": 47, "0.75 eV": 39, "1 eV": 34, "1.25 eV": 37, "1.5 eV": 28, "2 eV": 20, "3 eV": 13, "5 eV": 4.6}, "plasmonic_quality_−ε1/ε2_at_633_nm": 0.16, "colour_CIELAB": {"L*": 80, "a*": 0, "b*": 6, "C*": 6}, "sunlight_absorbed_by_an_opaque_piece_percent": 40, "daylight_through_a_10_nm_film_percent": 26, "width_of_hyperbolic_range_eV": 0.0, "absorption_of_a_small_sphere_in_water_um2_per_um3": {"400 to 700 nm": 16, "700 to 1350 nm": 4.8}, "mean_interband_ε2_from_800_to_2500_nm": 36}, "ground_state": {"method": "r²SCAN", "program": "dft", "energy_above_hull_meV_per_atom": 0, "magnetic_order": "none"}, "notes_on_the_results": {"notes": ["The free electrons' plasma energy is 4.26 eV (3.7 across c and 5.3 along c). The plasmon is given for light polarised along c, where the crystal conducts best. That polarisation's ε₁ first rises through zero at 5.27 eV, but with an ε₂ of 3.9 that is too damped to count as a plasmon. With such a loss a zero counts only if its width is under a fifth of its energy, and this one's width is 2.23 eV. The lowest zero that is sharp, or has little loss, is the plasmon at 13.16 eV.", "For light polarised along c, the ε₂ of the transitions between bands is already over 1 at 0.3 eV, the lowest energy that is looked at, so no onset is given. A clear window, in which it stays under 1 just above the plasmon, is looked for only where the plasmon lies under 5 eV.", "At 633 nm, by axis, ε is 0.40 + 20i across c and −11 + 23i along c. Depending on the polarisation, it reflects 54% across c and 66% along c, a contrast of 12 points.", "The absorption of a small sphere of it in water has no strong, clear peak between 0.5 and 5 eV, but rises to 92 μm² per μm³ by 5 eV. The sphere's plasmon needs ε₁ near −3.5 and a small ε₂.", "From 2.45 eV to 3.19 eV, ε₁ is negative for one polarisation and positive for another, and that is the widest of several such stretches. But to count as hyperbolic it has to be larger in size than ε₂ in both, and no such range is 0.05 eV wide. Within that stretch it comes nearest at 2.96 eV, where ε is 1.5 + 13i across c and −6.8 + 11i along c."]}, "run_times": {"this_property": ["r²SCAN single point with independent-particle optics (12 atoms, 384 k-points, 197 bands, k·p interpolation between the k-points): 3.2 min on 4 vCPUs (Intel Xeon)."]}}